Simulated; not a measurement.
{"formula": "Pd3Cu2Au4", "space_group": "C2/m", "property": "Mössbauer parameters", "of": {"nucleus": "197Au"}, "method": {"name": "r²SCAN", "program": "dft", "known_error": "Those of linear gold(I) were 11 to 38% too small, and those of square-planar gold(III) up to 1.9 mm/s off, most of all where the measured one is near zero."}, "notes": ["Spin–orbit coupling is left out, which can move the gradients at and beside Au. In our tests it moved some heavy elements' by next to nothing, and Bi's in Bi₂Se₃ by over half."], "structure": {"cell": {"a": 8.733, "b": 3.968, "c": 8.359, "beta": 107.07}, "sites": [["Pd", "2a", 0, 0, 0], ["Pd", "4i", 0.3321, 0, 0.4447], ["Cu", "4i", 0.3305, 0, 0.774], ["Au", "4i", 0.0036, 0, 0.3314], ["Au", "4i", 0.3334, 0, 0.1112]], "relaxed_in": "r²SCAN", "starting_structure": "a calculated one from the Alexandria database"}, "values": {"sites": {"Au1": {"isomer_shift_mm_per_s": null, "quadrupole_splitting_mm_per_s": -0.29, "Vzz_1e21_V_per_m2": -2.55, "asymmetry": 0.65, "Vzz_axis": "at 60° to its shortest bond (to Pd)"}, "Au2": {"isomer_shift_mm_per_s": null, "quadrupole_splitting_mm_per_s": 0.24, "Vzz_1e21_V_per_m2": 2.3, "asymmetry": 0.02, "Vzz_axis": "at 46° to its shortest bond (to Cu)"}}}, "ground_state": {"method": "r²SCAN", "program": "dft", "energy_above_hull_meV_per_atom": 25, "magnetic_order": "none"}, "notes_on_the_results": {"notes": ["The parameters are for atoms at rest. Velocities are for the γ ray of 77.3 keV. The splitting has the sign of eQVzz, for the ground level's tabulated quadrupole moment Q of +547 mb (Stone, IAEA, INDC(NDS)-0833, 2021). A site's number counts its element's sites in the structure's order.", "At Au1 the isomer shift comes out as +0.95 mm/s.", "At Au2 the isomer shift comes out as +0.75 mm/s.", "By Löwdin's projections in the DFT code, Au1's d orbitals hold 9.74 electrons, and dxy + dx²−y² − (dxz + dyz)/2 − dz² is +0.01, with z along the axis of Vzz; Au2's d orbitals hold 9.75 electrons, and dxy + dx²−y² − (dxz + dyz)/2 − dz² is −0.01, with z along the axis of Vzz. These counts move charge from anions to cations, so they compare only between sites with like neighbours, and to about 0.03 electron. A positive imbalance makes Vzz more positive, but uneven p orbitals, which aren't counted, often outweigh it.", "The isomer shift is against a source in Pt, from the density at the nucleus by a straight line that is fitted to the measured shifts of 12 sites. It misses those by nearly a fifth of their range, so the shift isn't given as a value."]}, "run_times": {"this_property": ["r²SCAN single point with electric field gradients (9 atoms, 3,072 k-points): 69 s on 16 vCPUs (Intel Xeon).", "r²SCAN single point with electric field gradients on a coarser k-mesh as a check (9 atoms, 1,512 k-points): 62 s on 16 vCPUs (Intel Xeon).", "r²SCAN single point (9 atoms, 640 k-points): 10 s on 16 vCPUs (AMD EPYC).", "Together these used 38 vCPU-minutes."]}}